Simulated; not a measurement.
{"formula": "GeAs2", "space_group": "Pbam", "property": "Seebeck coefficient against doping and temperature", "of": {"carriers": "holes"}, "method": {"name": "Boltzmann equation at a constant relaxation time, on r²SCAN's bands with spin–orbit coupling and without rVV10", "program": "The DFT code and BoltzTraP2 26.3.1", "known_error": "In our tests on 18 doped crystals with gaps under 1 eV in r²SCAN, it missed 76 measured coefficients by 24 μV/K in the median, and nine in ten by under 100. Our checks add no k-points between the lines that a note describes, so a value can occasionally be off by several times what they show, above all where many bands cross near an edge, as in a supercell."}, "notes": ["Each mass is that of one parabolic band with as many holes and the same conductivity or Seebeck coefficient. Those are of the holes alone, and count the undoped crystal's own among them.", "The values without an axis are for grains of all orientations side by side.", "While one sign of carrier conducts, the coefficient depends on how the relaxation time changes with energy, and not on its length. The second set of values has scattering in proportion to the density of states, which in doped crystals missed measurements by more, nearly always falling short, and sometimes had the wrong sign.", "The highest power factor is sought among the dopings of 10¹⁷ to 10²¹ per cm³ that give the coefficient the carriers' own sign, and leave the Fermi level within 0.5 eV of the gap.", "Doping only moves the Fermi level in the static crystal's bands, which is crude at 10²¹ per cm³. Phonon drag and polarons are left out, and whether the crystal can be so doped or so heated isn't calculated."], "caution": "Some of these results are doubtful; see the notes after them.", "structure": {"cell": {"a": 10.318, "b": 14.992, "c": 3.724}, "sites": [["Ge", "4g", 0.0835, 0.141, 0], ["Ge", "4h", 0.1993, 0.7672, 0.5], ["As", "4g", 0.1528, 0.2957, 0], ["As", "4g", 0.226, 0.5423, 0], ["As", "4h", 0.0576, 0.8985, 0.5], ["As", "4h", 0.1029, 0.6132, 0.5]], "relaxed_in": "r²SCAN+rVV10", "starting_structure": "a calculated one from the Materials Project"}, "values": {"net_doping_per_cm3": [1e+18, 1e+19, 1e+20, 1e+21], "seebeck_coefficient_microvolt_per_K": {"300 K": [501, 311, 156, 26], "600 K": [615, 417, 227, 57], "900 K": [473, 460, 267, 85]}, "seebeck_coefficient_with_scattering_by_density_of_states_microvolt_per_K": {"300 K": [393, 202, 67, 39], "600 K": [526, 331, 158, 62], "900 K": [256, 399, 218, 74]}, "seebeck_coefficient_by_axis_microvolt_per_K": {"a": {"300 K": [470, 278, 123, 3], "600 K": [575, 378, 189, 32], "900 K": [550, 425, 231, 60]}, "b": {"300 K": [554, 364, 196, 12], "600 K": [641, 443, 245, 40], "900 K": [490, 466, 269, 66]}, "c": {"300 K": [542, 349, 179, 48], "600 K": [649, 451, 258, 80], "900 K": [398, 490, 298, 108]}}, "conductivity_over_relaxation_time_1e18_per_ohm_m_s": {"300 K": [0.05, 0.49, 4.4, 26], "600 K": [0.038, 0.38, 3.6, 25], "900 K": [0.039, 0.32, 3.1, 23]}, "conductivity_over_relaxation_time_by_axis_1e18_per_ohm_m_s": {"a": {"300 K": [0.088, 0.84, 6.3, 19], "600 K": [0.05, 0.5, 4.3, 18], "900 K": [0.039, 0.35, 3.2, 17]}, "b": {"300 K": [0.026, 0.26, 3.0, 23], "600 K": [0.028, 0.28, 2.8, 21], "900 K": [0.03, 0.25, 2.5, 18]}, "c": {"300 K": [0.035, 0.36, 3.8, 35], "600 K": [0.037, 0.37, 3.7, 35], "900 K": [0.046, 0.36, 3.6, 34]}}, "undoped_seebeck_coefficient_microvolt_per_K": {"600 K": -423, "900 K": -295}, "undoped_seebeck_coefficient_with_scattering_by_density_of_states_microvolt_per_K": {"600 K": -690, "900 K": -421}, "undoped_seebeck_coefficient_by_axis_microvolt_per_K": {"a": {"600 K": 89, "900 K": 68}, "b": {"600 K": -403, "900 K": -272}, "c": {"600 K": -657, "900 K": -440}}, "undoped_conductivity_over_relaxation_time_1e18_per_ohm_m_s": {"600 K": 0.0006, "900 K": 0.027}, "undoped_conductivity_over_relaxation_time_by_axis_1e18_per_ohm_m_s": {"a": {"600 K": 0.00042, "900 K": 0.017}, "b": {"600 K": 0.00042, "900 K": 0.02}, "c": {"600 K": 0.00096, "900 K": 0.045}}, "undoped_carriers_of_each_sign_per_cm3": {"600 K": 4400000000000000.0, "900 K": 2.6e+17}, "fermi_level_below_the_valence_band_top_eV": {"300 K": [-0.08, -0.01, 0.07, 0.23], "600 K": [-0.23, -0.11, 0.02, 0.23], "900 K": [-0.4, -0.23, -0.04, 0.22]}, "conductivity_mass_in_electron_masses": {"300 K": [0.56, 0.58, 0.65, 1.1], "600 K": [0.73, 0.74, 0.78, 1.1], "900 K": [0.88, 0.88, 0.92, 1.2]}, "seebeck_mass_in_electron_masses": {"300 K": [1.1, 1.1, 1.4, 0.86], "600 K": [1.3, 1.3, 1.3, 0.96], "900 K": [1.2, 1.2, 1.2, 0.99]}, "highest_power_factor_over_relaxation_time_1e10_W_per_m_K2_s": {"300 K": 11, "600 K": 21, "900 K": 27}, "doping_at_that_power_factor_per_cm3": {"300 K": 2e+20, "600 K": 2e+20, "900 K": 3e+20}, "seebeck_coefficient_at_that_power_factor_microvolt_per_K": {"300 K": 129, "600 K": 171, "900 K": 179}, "gap_of_these_bands_eV": 0.96}, "ground_state": {"method": "r²SCAN+rVV10", "program": "dft", "energy_above_hull_meV_per_atom": 0, "magnetic_order": "none"}, "notes_on_the_results": {"notes": ["The undoped crystal's own electrons and holes change the coefficient by 10 μV/K or more up to 10¹⁸ per cm³ at 900 K, and the second set's often at heavier doping and lower temperature too. Those values hang on the gap, and on giving electrons and holes the same relaxation time. r²SCAN usually makes a gap too narrow. HSE06 gives these bands a gap of 1.24 eV.", "The bands have a gap of 0.96 eV, against a gap of 0.97 eV without spin–orbit coupling.", "The sums count the calculated bands' states within 1.2 eV of the band edges, with BoltzTraP2's limit on the Fermi function's argument (fd._FD_XMAX) set to 60. For the second set, our script finds the mean squared velocity at each energy in bins of 0.005 meV, on up to eight randomly shifted k-meshes.", "BoltzTraP2 interpolated the bands from 1,092 k-points that symmetry leaves distinct, and misses further points near the edges by about 1 meV. The crystal's lattice planes lie up to 15.0 Å apart, so each k-point near a band edge was put on a line of 16 across the zone, at right angles to those planes. As a check, the sums were repeated with lines of half as many, and with a Fourier series that is smoother from one line to the next, each time with other random shifts. That changes the given tables of Seebeck coefficients and conductivities by 5% or less, with a coefficient's size taken as at least 86 μV/K and at most 500.", "The undoped values hang on the gap, and the coefficient above all on the assumption that electrons and holes have the same relaxation time. At 600 K they hold only for a perfect crystal, since a real one's defects can outnumber so few carriers. At 300 K so few carriers cross the gap that they aren't given.", "The remaining notes are on the crystal's structure and ground state.", "At its size, the gap in r²SCAN+rVV10 is typically 20 to 40% too narrow, by our tests, and can be under half the real one."]}, "run_times": {"this_property": ["r²SCAN single point (24 atoms, 20 k-points): 20 s on 4 vCPUs (AMD EPYC).", "r²SCAN single point (24 atoms, 72 k-points): 12 s on 16 vCPUs (AMD EPYC).", "r²SCAN single point with band energies, 2 runs (24 atoms, 20 k-points): 14 s (bands at 15 k-points) and 22 s (bands at 43 k-points) on 16 vCPUs (AMD EPYC).", "r²SCAN single point with band energies, 2 runs (24 atoms, 20 k-points, bands at 7 k-points): 23 to 24 s each on 4 vCPUs (AMD EPYC).", "r²SCAN+SOC single point with band energies, 5 runs (24 atoms, 20 k-points): from 80 s (bands at 22 k-points) to 5.6 min (bands at 107 k-points) on 16 vCPUs, summing to 15 min.", "r²SCAN+SOC single point with band energies, 7 runs (24 atoms, 20 k-points, bands at 106 k-points): 2.6 to 12 min each on 16 vCPUs (Intel Xeon), summing to 39 min.", "BoltzTraP2, band interpolation and Boltzmann transport, 3 runs (24 atoms, 19 bands): from 17 s to 27 s (both of those: 1,092 irreducible k-points) on 4 vCPUs (AMD EPYC), summing to 63 s.", "Together these used 15 vCPU-hours."]}}